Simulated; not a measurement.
{"formula": "LaPdAs", "space_group": "P6_3/mmc", "property": "a calculation that gave no result", "of": {"calculation": "a search for hops in a learned potential", "settings": {"ion": "As", "by": "vacancy"}}, "method": {"name": "a search for hops in a learned potential, for the crystal as relaxed in r²SCAN", "program": "UPET 0.3.1, and the DFT code"}, "structure": {"cell": {"a": 4.407, "c": 8.007}, "sites": [["La", "2a", 0, 0, 0], ["Pd", "2c", "1/3", "2/3", 0.25], ["As", "2d", "1/3", "2/3", 0.75]], "relaxed_in": "r²SCAN", "starting_structure": "a calculated one from the Materials Project"}, "ground_state": {"method": "r²SCAN", "program": "dft", "energy_above_hull_meV_per_atom": 0, "magnetic_order": "none"}, "notes_on_the_results": {"notes": ["No barrier is given for As by vacancies, since the lowest path that was found between As's own sites needs a hop of 4.41 Å, while Pd's lie 2.54 Å from them, so that a cycle of jumps through those, which isn't tried, may be lower. So DFT had no sound path to calculate. The search ran in the learned potential PET-MAD, in a supercell of 54 atoms that repeats every 11.1 Å, with the crystal's lattice held. The vacancy and its saddles were then relaxed again in a cell of 324 atoms (17.7 Å), whose energies are given. Energies are counted from the vacancy's lowest form. The lowest hops are one of 4.41 Å along a, with its saddle at 2.77 eV; one of 4.74 Å, at 3.04 eV. Of 3 candidate hops, 2 were followed to a saddle. As the potential relaxes them, without DFT, the hops that it followed to a saddle cross the crystal in the ab plane at 2.77 eV, which fails a check and may be far off. That figure doesn't count as a value. Every barrier, place, length and energy here, but the perfect crystal's, comes from structures that the learned potential relaxed and DFT didn't. Within one search, any second potential only recalculates the energies, with no atom moved, and its figures aren't given here."]}, "run_times": {"this_calculation": ["The learned potential PET-MAD, relaxations and nudged elastic bands for a vacancy's hops, then single points of the smaller cell in PET-OMat (53 atoms, at least 2 paths, minima and saddles relaxed again with 323 atoms): 98 s on 16 vCPUs (Intel Xeon)."]}}